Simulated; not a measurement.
{"formula": "LiSn3Cl7", "space_group": "C222_1", "property": "relaxed structure and formation energy", "method": {"name": "r²SCAN+rVV10", "program": "dft"}, "notes": ["A learned potential took the relaxation's first steps, and DFT finished it. No distortion of lower symmetry was looked for, except any that an order of spins or orbitals brings, so the crystal may be unstable against one.", "The values with spin–orbit coupling rest on a further run, with no atom moved. All the others leave it out.", "The hull is built from a list of measured and predicted phases of these elements, in the same method. Most of those were relaxed by a learned potential and then loosely by DFT, which in a few left the potential's cell as it was.", "A label such as Sn1 counts that element's sites, in the structure's order.", "The formation energy is relative to bcc Li, grey Sn and Cl₂ molecules.", "Our list of phases has no other structure of this formula, so none was compared.", "The gap of a halide in r²SCAN+rVV10 is typically 25 to 35% too narrow, by our tests.", "With spin–orbit coupling a gap in r²SCAN+rVV10 is usually too narrow, so it needn't be nearer the real one than the gap without."], "values": {"formation_energy_eV_per_atom": -1.318, "energy_above_hull_meV_per_atom": 65, "cohesive_energy_eV_per_atom": 3.25, "band_gap_eV": 3.25, "gap_is_direct": false, "least_direct_gap_eV": 3.29, "density_g_per_cm3": 3.33, "volume_Å3_per_atom": 27.75, "magnetic_order": "none", "formation_energy_with_spin_orbit_eV_per_atom": -1.31, "band_gap_with_spin_orbit_eV": 3.11, "least_direct_gap_with_spin_orbit_eV": 3.21, "dimensions_of_bonding": 3, "is_polar": false, "nearest_neighbours_Å": {"Li–Cl": 2.48, "Sn–Cl": 2.57}, "neighbours": {"Li": "6 Cl (2 at 2.48, 2 at 2.49 and 2 at 2.75 Å) [LiCl₆ octahedron, uneven bonds, angles 73 to 101°]", "Sn1": "6 Cl (2 at 2.63, 2 at 2.87 and 2 at 3.29 Å)", "Sn2": "6 Cl at 2.57 to 3.31 Å [1 more Cl at 3.48 Å]", "Cl1": "2 Li at 2.49 Å (141° apart) and 2 Sn at 2.83 Å", "Cl2": "4 Sn (2 at 2.72 and 2 at 3.29 Å, the nearest two 103° apart)", "Cl3": "4 Sn (2 at 2.87 and 2 at 3.13 Å)", "Cl4": "1 Li at 2.48 Å and 2 Sn at 2.57 and 3.31 Å", "Cl5": "2 Sn at 2.63 and 2.83 Å and 1 Li at 2.75 Å"}, "shortest_distances_of_other_pairs_Å": {"Li–Sn": 3.87}, "lowest_mixture_of_other_formulas": [{"formula": "SnCl2", "space_group": "Pnma", "share_of_atoms": 0.818, "formation_energy_eV_per_atom": -1.218, "structure_is_from": "the Materials Project"}, {"formula": "LiCl", "space_group": "Fm-3m", "share_of_atoms": 0.182, "formation_energy_eV_per_atom": -2.126, "structure_is_from": "the Materials Project"}], "energy_above_that_mixture_meV_per_atom": 65}, "structure": {"cell": {"a": 9.861, "b": 13.188, "c": 9.389}, "sites": [["Li", "4a", 0.0077, 0, 0], ["Sn", "4a", 0.5733, 0, 0], ["Sn", "8c", 0.2107, 0.2048, 0.2041], ["Cl", "4b", 0, 0.0628, 0.25], ["Cl", "4b", 0, 0.3335, 0.25], ["Cl", "4b", 0, 0.6119, 0.25], ["Cl", "8c", 0.1676, 0.1404, 0.95], ["Cl", "8c", 0.2168, 0.1173, 0.5542]], "relaxed_in": "r²SCAN+rVV10", "before_relaxation": {"source": "a calculated one from the Alexandria database", "space_group": "C222_1", "cell": {"a": 10.026, "b": 13.534, "c": 9.63}, "sites": [["Li", "4a", 0.0108, 0, 0], ["Sn", "4a", 0.5763, 0, 0], ["Sn", "8c", 0.2098, 0.2058, 0.2019], ["Cl", "4b", 0, 0.0661, 0.25], ["Cl", "4b", 0, 0.3305, 0.25], ["Cl", "4b", 0, 0.606, 0.25], ["Cl", "8c", 0.1666, 0.1407, 0.9542], ["Cl", "8c", 0.2186, 0.1174, 0.5528]]}}, "notes_on_the_results": {"notes": ["Through its 6 Cl, Li shares edges with 3 Sn, and corners with 2 Li (Li–Cl–Li 141°) and 6 Sn. Through its 6 Cl, Sn1 shares edges with 1 Li and 4 Sn, and corners with 6 Sn (Sn–Cl–Sn 95 to 134°). Through its 6 Cl, Sn2 shares edges with 1 Li and 2 Sn, and corners with 3 Li and 6 Sn (Sn–Cl–Sn 95 to 134°).", "No moments survive from a start with parallel spins.", "The band gap is indirect, from a point near k = (0, 0.45, 0) to the zone-boundary point k = (0, 1, 0). At their nearest, the two edges' k-points lie 0.26 Å⁻¹ apart. The least direct gap lies at a point near k = (0, 0.45, 0). Here k is in the reciprocal axes of the conventional cell."], "on_the_method": {"known_error": "On compounds with a large volume per atom in our tests, it missed measured formation enthalpies by 0.06 eV per atom and volumes by 1.7% on average. Its competing phases and elements may have used any of our builds. Put on one zero, their energies agreed within 0.13 meV per atom in nine of ten, but about one magnetic run in fifty ended in another state."}}, "run_times": {"relaxation_and_ground_state": ["The learned potential PET-MAD, first guess at the structure, which DFT may not use (22 atoms): 17 s on 4 vCPUs (Intel Xeon).", "r²SCAN+rVV10 single point, 2 runs (22 atoms, 16 k-points): 16 s and 33 s (spin-polarised) on 4 vCPUs (Intel Xeon 6975P-C).", "r²SCAN+rVV10 relaxation, 2 runs (22 atoms): 27 s (60 k-points, 2 steps) and 1.9 min (16 k-points, 9 steps) on 4 vCPUs (Intel Xeon).", "r²SCAN+rVV10 single point with band energies, 3 runs (22 atoms, 16 k-points): from 18 s (bands at 10 k-points) to 69 s (bands at 44 k-points) on 4 vCPUs, summing to 1.9 min.", "r²SCAN+rVV10+SOC single point with band energies (22 atoms, 16 k-points, bands at 11 k-points): 36 s on 4 vCPUs (AMD EPYC 9R45).", "r²SCAN+rVV10+SOC single point with band energies (22 atoms, 16 k-points, with a search for the band edges over many further k-points): 5 s on one H100 GPU.", "Together these used 23 vCPU-minutes and 5 s of an H100."]}}